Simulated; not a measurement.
{"formula": "MgCd4Te5", "space_group": "R3m", "property": "self-trapping of a carrier as a small polaron", "of": {"carrier": "hole"}, "method": {"name": "r²SCAN+rVV10 supercell at one k-point, searched from several distortions in PBEsol, with the carrier's self-interaction avoided by taking its energy from an orbital of the distorted, neutral cell and its forces from a run with a twentieth of it, and corrected for the cell's size", "program": "VASP 6.6.1, with our DFT code for the permittivities, and pydefect 0.10.1 for the correction", "known_error": "In 34 cases in oxides and halides, of which only three were free holes, it agreed with measurement on whether a carrier traps itself."}, "notes": ["Only a few of the crystal's bonds and sites were distorted, so a trap elsewhere isn't ruled out.", "The values leave out spin–orbit coupling.", "The remaining notes are on the crystal's structure and ground state.", "The gap in r²SCAN+rVV10 is typically 20 to 30% too narrow, by our tests.", "With spin–orbit coupling a gap in r²SCAN+rVV10 is usually too narrow, so it needn't be nearer the real one than the gap without."], "structure": {"cell": {"a": 4.601, "c": 56.287}, "sites": [["Mg", "3a", 0, 0, 0], ["Cd", "3a", 0, 0, 0.1998], ["Cd", "3a", 0, 0, 0.3991], ["Cd", "3a", 0, 0, 0.6001], ["Cd", "3a", 0, 0, 0.7995], ["Te", "3a", 0, 0, 0.1496], ["Te", "3a", 0, 0, 0.3488], ["Te", "3a", 0, 0, 0.5499], ["Te", "3a", 0, 0, 0.7493], ["Te", "3a", 0, 0, 0.9504]], "relaxed_in": "r²SCAN+rVV10", "starting_structure": "a calculated one from the Alexandria database"}, "values": {"trapping_energy_eV": 0.0}, "ground_state": {"method": "r²SCAN+rVV10", "program": "our DFT code", "energy_above_hull_meV_per_atom": 1, "magnetic_order": "none"}, "notes_on_the_results": {"notes": ["The supercell has 70 atoms, and its images lie 12.2 Å apart. In that cell, at one mean-value k-point, away from Γ, VASP relaxed five starting distortions with PBEsol, in which none bound the hole, and then the likeliest that hadn't stayed localised with r²SCAN+rVV10. In r²SCAN+rVV10, at that k-point, the undistorted cell's highest filled orbital is 82% on Te and 18% on Cd, counting only what lies within spheres about the atoms.", "No self-trapped hole was found. Held on a pair of Te that were 4.54 Å apart, it costs 0.8 eV more than a free one in PBEsol. From the likeliest other starting structure it spread too far to count as localised in both functionals, even when the forces that it exerts on the atoms were artificially increased. So the trapping energy is given as 0. A large polaron, wider than the cell, isn't ruled out.", "A starting distortion around a single atom was calculated for Te, and for no other element. A lower state may have been missed, since the starting structures covered three of the five sites of Te. The valence-band top is mixed with Cd's 4d levels, which r²SCAN+rVV10 puts too high. That favours a free hole, so a hole that would trap itself may have been missed."]}, "run_times": {"this_property": ["Our DFT code, r²SCAN single point, 2 runs (10 atoms): 10 s (25 k-points) and 19 s (128 k-points) on 4 vCPUs (AMD EPYC).", "Our DFT code, r²SCAN single point with band energies, 2 runs (10 atoms, 25 k-points): 15 s (bands at 7 k-points) and 26 s (bands at 35 k-points) on 4 vCPUs (AMD EPYC).", "Our DFT code, r²SCAN DFPT Γ-point phonons, permittivity and Born charges with their ground state (10 atoms, 100 k-points, further k-points of its own for the field's response): 2.1 min on 16 vCPUs (AMD EPYC).", "pydefect, finite-size charge corrections, 3 runs: 3 to 4 s each on 4 vCPUs (AMD EPYC), summing to 10 s."]}}